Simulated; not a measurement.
{"capacitor": "A film of polar (Pca2₁) ZrO₂ (001), 8 cation planes thick, at the polar bulk's lattice, between N-ended MoN(0001) electrodes", "model": "It's a periodic stack at 0 K, which starts as one domain with abrupt, coherent interfaces, though the search may move their outermost anions. One slab of the electrode joins the film's top to the next image's bottom, which shorts the capacitor. The cell's area is 26.7 Å², each plane has 2 of the film's cations, and the electrodes are strained onto it. Unless a change is named, the film starts stoichiometric, with each face ending in half of a plane of O, one for each outermost cation. Polarisation is counted from the cubic fluorite's, with every O kept between its two planes of cations.", "method": "Plane-wave PAW DFT in VASP 6.6.1 at 520 eV, with 6 irreducible k-points, Gaussian smearing of 0.15 eV and no spin. For each face the learned potential PET-MAD proposed structures, from a basin-hopping search of the registry and the outermost atoms' places, at one orientation of the electrode. Where it found several low ones, they were ranked by three DFT steps each, in a film of 6 cation planes whose middle was held as in the bulk. The whole stack's atoms and its third cell vector were then relaxed in r²SCAN+rVV10, with PET-MAD proposing the steps. Every other method is a single point on that structure. A barrier is the distance from the Fermi level to the film's band edge, extrapolated to its outermost cations along the straight line of the electrostatic potential at its middle's atoms, whose slope is the field. In a polar (001) fluorite that line is fitted with a tail from each face, which falls to 31% a plane, so its field is the one that the middle would have without the faces' distortions. r²SCAN+rVV10's edges are those of a crystal that repeats the film's middle, on a Γ-centred mesh and without spin–orbit coupling. Each other method's edges are those, moved by its difference from r²SCAN+rVV10 in the bulk. r²SCAN+rVV10, PBEsol, LDA and RPBE, whose gaps are too small, are each self-consistent in the whole stack, as is TASK, whose gap is wider. The values with HSE06's edges keep r²SCAN+rVV10's potential and Fermi level in the stack. The polarisation is the Berry phase of the crystal that repeats the middle, and the displacement field adds the electrons' response to the film's field, by PBEsol's optical permittivity. A layer's offset is null where it lacks a fifth or more of the bulk's anions. A contact is a pair within 1.2 times the sum of its covalent radii, and isn't a bond where anions lie between two metals.", "known_errors": "These ideal interfaces miss our marks against measured ones, which are rough, oxidised and full of defects. Our 52 barriers with HSE06's edges are a mean of 0.6 eV (28%) off, counting three that we couldn't calculate as wholly wrong, and their changes between electrodes 0.47 eV (94%), with 71% of signs right. In GaN the Fermi level always came out too near the valence band, by up to 1.2 eV. In our own tests, HSE06 in the whole stack differed from its edges alone by a mean of 0.15 eV, and by up to 0.7 (25%). An electrode twice as thick moved two stacks' barriers by up to 0.07 eV (3%), and Quantum ESPRESSO matched VASP's PBEsol barriers to a mean of 0.01 eV (under 1%). The barriers' changes on switching also miss our mark. Eight are a mean of 0.7 eV (130%) from measured ones, which is worse than guessing no change. SrRuO₃'s screening length on BaTiO₃ is 2.1 and 3.4 times two measured ones. An electrode twice as thick moved two stacks' changes by 0.05 eV (14 and 10%). Faces of nearly the same energy can have very different barriers, and the search can miss a lower one. Between HfO₂, Hf₀.₅Zr₀.₅O₂ and ZrO₂ on one electrode, beyond the usual shift between those films, 30% of the barriers differed by over 0.25 eV (14% of their mean), and the worst by 2.5 eV, which can reverse the change on switching. So such a difference may come from the face that was found, and not from the film or electrode.", "numerical_checks": "The relaxation took 32 DFT points, and left a largest force of 0.030 eV/Å. With the faces' tails fitted, r²SCAN+rVV10's voltage across the film, as the top's barrier less the bottom's, is 1.80 V, where a plain line gives 1.50. A single point with spin kept some moments, but changed the energy by under 0.005 eV a cell, which is too little to tell whether the stack is magnetic. A finer k-mesh moves PBEsol's barriers by up to 0.007 eV (0.2% of its gap), and the voltage across the film from 1.644 to 1.642 V (by 0%).", "doubts": ["The electrode is strained by up to 7.6%."], "the_film's_bulk": {"lattice": "stress-free", "atoms_in_its_cell": 12, "that_cell's_r²SCAN+rVV10_edges_A": [5.269, 5.059, 5.081], "angles_deg": [90.0, 90.0, 90.0], "gaps_eV": {"r²SCAN+rVV10": 4.39, "PBEsol": 3.83, "LDA": 3.79, "RPBE": 3.93, "TASK": 5.1, "HSE06": 5.53}, "the_polar_phase's_r²SCAN+rVV10_polarisation_across_the_film_uC_per_cm2": 54.3, "its_PBEsol_optical_permittivity": 5.43}, "the_electrodes": {"crystal": "NiAs-type MoN", "face": "N-ended MoN(0001)", "r²SCAN+rVV10_bulk_a_b_c_A": [2.852, 2.852, 5.681], "principal_strains_to_fit_the_film_percent": [2.4, -7.6], "atomic_planes": 7, "atoms_in_its_first_plane": {"N": 4}}, "on_switching": {"about": "The downward state is the upward one inverted. Each polarity has its own lowest interfaces, so these include any change in their bonding or registry, which a real electrode may not follow. The effective screening length is ε₀ times the barrier's change over the displacement field's, and is negative where that bonding outweighs the imperfect screening.", "either_electrode": {"electron_barrier_with_the_polarisation_pointing_away_less_towards_it_eV": {"r²SCAN+rVV10": -1.8, "PBEsol": -1.64, "LDA": -1.65, "RPBE": -1.67, "TASK": -1.96, "the_methods_agree_in_sign": "yes", "PBEsol_on_a_finer_k-mesh": -1.64}, "r²SCAN+rVV10_effective_screening_length_A": -0.1}}, "polarised_upwards": {"outcome": "It stays polar, with 137% of the bulk's polarisation across its middle.", "between_the_outermost_cation_planes_A": 17.55, "barriers_at_the_bottom_and_top_eV": {"HSE06's edges on r²SCAN+rVV10's line-up": {"for_electrons": [1.98, 3.78], "for_holes": [3.58, 1.78]}, "r²SCAN+rVV10": {"for_electrons": [1.57, 3.37], "for_holes": [2.85, 1.05]}, "PBEsol": {"for_electrons": [1.31, 2.96], "for_holes": [2.55, 0.9]}, "LDA": {"for_electrons": [1.29, 2.93], "for_holes": [2.53, 0.89]}, "RPBE": {"for_electrons": [1.37, 3.04], "for_holes": [2.59, 0.93]}, "TASK": {"for_electrons": [1.93, 3.89], "for_holes": [3.2, 1.24]}, "PBEsol_on_a_finer_k-mesh": {"for_electrons": [1.32, 2.96], "for_holes": [2.54, 0.9]}}, "upward_field_in_the_film_MV_per_cm": {"r²SCAN+rVV10": 10.2, "PBEsol": 9.4, "LDA": 9.4, "RPBE": 9.5, "TASK": 11.2}, "r²SCAN+rVV10_in_the_middle": {"upward_polarisation_of_its_structure_at_no_field_uC_per_cm2": 74.4, "upward_displacement_field_uC_per_cm2": 79.3, "strain_across_the_film_percent": -0.8}, "r²SCAN+rVV10_cation_planes_from_the_bottom": {"height_A": [0.0, 2.52, 5.06, 7.58, 10.1, 12.62, 15.09, 17.55], "cations'_offset_above_their_layer's_anions_A": [null, 0.38, 0.39, 0.39, 0.39, 0.4, 0.4, null], "that_offset_in_the_bulk_A": [0.29, 0.29, 0.29, 0.29, 0.29, 0.29, 0.29, 0.29], "states_at_the_Fermi_level_per_eV_and_cation": [0.016, 0.0008, 4.9e-05, 3.6e-06, 1.1e-05, 0.00016, 0.0017, 0.021], "nearest_phase_of_each_pair_of_neighbouring_layers": ["polar upwards", "polar upwards", "polar upwards", "polar upwards", "polar upwards", "polar upwards", "polar upwards, but distorted"], "cations'_mean_Bader_charge_e": [2.65, 2.67, 2.67, 2.68, 2.68, 2.68, 2.68, 2.61]}, "r²SCAN+rVV10_interfaces": {"bottom": {"outermost_cations_to_the_electrode's_first_plane_A": 3.83, "that_plane's_buckling_A": 0.36, "outermost_non-metals'_heights_beyond_those_cations_A": {"O": [1.29, 1.3]}, "contacts_from_the_film_to_the_electrode": [{"pair": "O–Mo", "per_nm2": 7.5, "shortest_and_mean_A": [2.02, 2.02]}, {"pair": "Zr–Mo", "per_nm2": 11.3, "shortest_and_mean_A": [3.22, 3.68]}], "Bader_charge_of_the_electrode's_nearer_half_e_per_nm2": 1.98, "outermost_non-metals'_mean_Bader_charges_e": {"O": -1.21}, "search": "Of 192 structures relaxed on PET-MAD, no other was distinct and low enough to try in DFT."}, "top": {"outermost_cations_to_the_electrode's_first_plane_A": 1.79, "that_plane's_buckling_A": 0.3, "outermost_non-metals'_heights_beyond_those_cations_A": {"O": [-0.29, 0.45]}, "contacts_from_the_film_to_the_electrode": [{"pair": "O–N", "per_nm2": 3.8, "shortest_and_mean_A": [1.42, 1.42]}, {"pair": "Zr–N", "per_nm2": 22.5, "shortest_and_mean_A": [2.16, 2.44]}, {"pair": "Zr–Mo", "per_nm2": 22.5, "shortest_and_mean_A": [3.23, 3.55]}], "the_film_is_reconstructed_here": "Its atoms under the outermost cations lie up to 0.6 Å from the bulk's sites.", "Bader_charge_of_the_electrode's_nearer_half_e_per_nm2": -4.73, "outermost_non-metals'_mean_Bader_charges_e": {"O": -1.06}, "search": "PET-MAD relaxed 192 structures, and DFT tried 4. In J/m² over the chosen one they had 0.00, 0.00, 0.10, 0.12 in r²SCAN+rVV10, roughly, and 0.00, 0.00, 0.02, 0.07 on PET-MAD."}}, "r²SCAN+rVV10_structure": {"formula": "O32Zr16N16Mo12", "cell_A": [[0.0, 5.059, 0.0], [-5.269, 0.0, 0.0], [0.102, 0.734, 31.456]], "atoms_x_y_z_A": "N -4.09 2.79 -6.54; N -1.47 2.79 -6.53; N -2.77 0.30 -6.53; N -0.14 0.29 -6.50; Mo -4.05 1.10 -5.04; Mo -2.77 3.85 -5.04; Mo -1.51 1.12 -5.04; N -4.21 4.53 -3.94; N -2.79 2.11 -3.91; N -1.37 4.56 -3.90; N -0.14 1.90 -3.58; Mo -0.16 3.52 -2.85; O -1.44 3.69 -1.30; O -4.20 3.89 -1.29; Zr -2.80 2.76 -0.06; Zr -0.18 4.91 0.06; O -1.95 0.96 0.46; O -4.57 1.64 0.51; O -3.89 4.03 1.24; O -1.28 3.60 1.25; Zr -5.09 2.60 2.51; Zr -2.47 4.99 2.53; O -0.65 0.85 3.04; O -3.29 1.68 3.09; O -4.01 4.02 3.75; O -1.37 3.57 3.75; Zr -2.80 2.63 5.06; Zr -0.16 4.96 5.06; O -1.97 0.85 5.58; O -4.61 1.68 5.59; O -3.89 4.02 6.28; O -1.26 3.57 6.28; Zr -2.46 4.96 7.58; Zr -5.10 2.62 7.58; O -3.28 1.68 8.10; O -0.64 0.85 8.10; O -4.00 4.02 8.81; O -1.36 3.57 8.81; Zr -2.80 2.62 10.10; Zr -0.16 4.96 10.11; O -2.00 0.82 10.59; O -4.61 1.68 10.62; O -3.90 4.01 11.34; O -1.26 3.55 11.34; Zr -2.46 4.97 12.59; Zr -5.07 2.64 12.65; O -0.60 0.81 13.01; O -3.24 1.72 13.11; O -3.95 4.07 13.86; O -1.35 3.60 13.88; Zr -0.15 0.01 15.00; Zr -2.82 2.67 15.18; O -4.79 1.92 15.35; O -1.98 0.85 15.47; O -3.97 4.30 16.41; O -1.26 3.77 16.45; O -3.17 2.02 17.25; Zr -2.48 0.14 17.52; Zr -5.03 2.88 17.57; O -0.39 0.89 18.00; N -1.31 3.66 19.22; N -3.95 3.73 19.23; N -0.11 1.07 19.38; N -2.65 1.06 19.53; Mo -3.99 2.14 20.57; Mo -1.37 2.17 20.61; Mo -2.65 4.43 20.66; Mo -0.01 4.49 20.67; N -3.97 0.36 22.08; N -1.34 0.36 22.08; N -0.04 2.87 22.15; N -2.68 2.85 22.16; Mo -4.01 1.89 23.53; Mo -1.32 1.89 23.53; Mo -2.67 4.49 23.54; Mo -0.04 4.50 23.66"}}, "notes_on_the_results": {"doubts": ["In this stack, the bottom electrode's plane 2, counted from the film, rearranged, with atoms 1.0 Å (rms) from its crystal's sites."]}, "run_times": ["r²SCAN+rVV10 relaxation of the film's bulk crystal in VASP (12 atoms): 608 s on 32 vCPUs (AMD EPYC).", "r²SCAN+rVV10, PBEsol, LDA, RPBE, TASK band edges of the film's bulk crystal in VASP (12 atoms): 92 s on 32 vCPUs (AMD EPYC).", "HSE06 band edges of the film's bulk crystal in VASP (12 atoms): 2,387 s on 32 vCPUs (AMD EPYC).", "r²SCAN+rVV10 Berry phases and PBEsol optical permittivity of the film's bulk crystal in VASP (12 atoms): 736 s on 32 vCPUs (AMD EPYC).", "r²SCAN+rVV10 relaxation of an electrode's bulk crystal in VASP (4 atoms): 337 s on 16 vCPUs (Intel Xeon).", "search for an interface's structure with the learned potential PET-MAD, 2 runs (52 atoms): 380 to 388 s each on 32 vCPUs (AMD EPYC).", "first relaxation of a capacitor with the learned potential PET-MAD, 5 runs (64 to 76 atoms): 17 to 34 s each on 8 vCPUs (AMD EPYC, Intel Xeon).", "r²SCAN+rVV10 relaxation of a capacitor in VASP, with steps from PET-MAD, 6 runs (64 to 76 atoms): 802 to 3,129 s each on 32 vCPUs (AMD EPYC, Intel Xeon).", "r²SCAN+rVV10 single point of a capacitor in VASP, with Bader charges by critic2 (76 atoms): 344 s on 32 vCPUs (AMD EPYC).", "PBEsol, LDA, RPBE single points of a capacitor in VASP (76 atoms): 369 s on 32 vCPUs (AMD EPYC).", "PBEsol single point of a capacitor in VASP (76 atoms): 345 s on 32 vCPUs (Intel Xeon).", "r²SCAN+rVV10 single point of a capacitor with spin in VASP (76 atoms): 1,064 s on 32 vCPUs (AMD EPYC).", "TASK single point of a capacitor in VASP (76 atoms): 471 s on 32 vCPUs (AMD EPYC).", "r²SCAN+rVV10 band edges and Berry phase of a crystal that repeats the film's middle in VASP (12 atoms): 73 s on 32 vCPUs (Intel Xeon)."]}